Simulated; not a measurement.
{"reaction": "MoCl5(thf) → MoCl5 + THF", "what": "Loss of thf from pentachloro(tetrahydrofuran)molybdenum as a neutral molecule, in the gas", "ligands": {"thf": "tetrahydrofuran"}, "about": "Each species is calculated as one uncharged molecule in vacuum, in its lowest form found, whatever its form in a real solid, liquid or vapour. Molecules are chosen to fill series, and some have never been made.", "series": ["Loss of thf from MCl5(thf) as a neutral molecule, in the gas", "Loss of L from MoCl5L as a neutral molecule, in the gas"], "method": {"program": "The DFT code, in Gaussian basis sets, with all electrons and scalar relativity (X2C).", "structures": "Shapes, conformers and spins were searched with the learned potential OrbMol-v2. The lowest few of each spin were then relaxed in PBE0-D3(BJ), which also gave the harmonic vibrations. That used x2c-TZVPPall on C and H, and the energies' basis on other atoms.", "energies": "Single points on those structures, each with a search for lower electronic states, in x2c-TZVPPall (quadruple zeta from K on) with added diffuse functions, and with no counterpoise correction. Open shells are unrestricted, and so is a singlet where that lowers it. Each species has the spin that is lowest in ωB97M-V, which is the main method. ωB97M(2) is a double hybrid. Its second-order term can fail badly for a partly filled d shell, above all in the first row.", "CCSD(T)": "On restricted Hartree–Fock orbitals, in x2c-TZVPPall, plus MP2's change on going to x2c-QZVPPall with added diffuse functions. Hf to Hg instead have cc-pwCVTZ-PP and cc-pwCVQZ-PP, with core potentials. The valence is correlated, with any shells just under it, and the rest is frozen. It isn't extrapolated to a complete basis.", "thermal_terms": "An ideal gas at 1 bar, of rigid rotors with PBE0-D3(BJ)'s unscaled harmonic vibrations. The entropy of modes under about 100 cm⁻¹ is damped by Grimme's formula. Only one conformer counts, so entropies and free energies of floppy molecules are rough. All the methods share these terms, and the spin–orbit shift.", "charges_and_bond_orders": "Intrinsic charges and spin populations come from the DFT code's own form of intrinsic atomic orbitals, and bond orders are Wiberg–Mayer indices in similar orbitals.", "spin_orbit_coupling": "Its shift is that of self-consistent two-component PBE0, in a triple-zeta basis with spin–orbit core potentials on heavy atoms. A light degenerate radical has its first-order lowering instead, and a free F, Cl or Br atom has its hydride's shift plus that lowering (an atom's from the DFT code's built-in PBE atom)."}, "check_against_measurements": "On 25 measured binding enthalpies of neutral ligands (mostly CO on transition metals, and amines and ethers on group 13), ωB97M-V is off by a mean of 13 kJ/mol (12%), and misses the marks that were set beforehand. Its changes between like molecules are 52% off, and 23 of the 27 clear ones have the right sign. The other methods' mean errors are PBE0-D3(BJ) 14% (a miss), r²SCAN-D4 17% (a miss), ωB97M(2) 27% (a miss), CCSD(T) 9.9% on 18. CCSD(T)'s leaves out 2 cases with a free Cu atom or opposed spins, withheld by a rule made after this check showed that such values can be far off.", "check_of_the_search": "Of 139 random reactions that were searched again, with 2.5 times the effort and other random starts, 0 of 263 species and 2 of 32 saddles came out over 4 kJ/mol lower. The largest fall in a barrier was 41 kJ/mol (13%). The reaction enthalpies moved by a mean of 0.1 kJ/mol (0.04%). That leaves out 1 whose repeat hadn't ended.", "products_less_reactants": {"enthalpy_at_298_K_kJ_per_mol": {"ωB97M-V": 82.2, "PBE0-D3(BJ)": 78.2, "r²SCAN-D4": 83.5, "ωB97M(2)": 88.8, "CCSD(T)": 85.6}, "agreement": "The 5 values agree on its sign. They span 11 kJ/mol, or 13% of ωB97M-V's.", "its_parts_kJ_per_mol": {"ωB97M-V electronic energy": 89.4, "spin–orbit shift": -0.4, "PBE0-D3(BJ) zero-point energy": -6.5, "heating to 298 K": -0.4}, "PBE0-D3(BJ)_entropy_at_298_K_J_per_mol_K": 171, "ωB97M-V_Gibbs_energy_at_1_bar_kJ_per_mol": {"298 K": 31, "500 K": -4, "700 K": -39}, "D3(BJ)_dispersion's_part_of_PBE0's_value_kJ_per_mol": 27.3}, "the_broken_bond_in_PBE0-D3(BJ)": {"ligand": "thf", "distances_Å": {"Mo–O": 2.163}, "bond_order": 0.34, "relaxed_force_constant_N_per_m": 78, "ligand's_intrinsic_charge_e": 0.22, "ligand's_Bader_charge_e": 0.13, "electronic_energy_to_part_the_unrelaxed_fragments_kJ_per_mol": 152, "their_relaxation_afterwards_kJ_per_mol": {"the rest": -62, "the ligand": -5}}, "ceilings_on_the_rate": {"method": "A rough ceiling, as no path was searched: the equilibrium constant, times the rate at which the two products would rejoin if every collision of hard spheres 5 Å across did so, and at most kT/h. A barrier to rejoining, a change of spin or the need to line up makes the real rate lower, perhaps by powers of ten. It's the forward rate alone, in the high-pressure limit, so a small molecule at a reactor's pressure can be far slower, and a surface far faster. The rates aren't checked against measurements, and an error of 10 kJ/mol changes one 8-fold at 300 °C. The methods share their entropies, whose error can be tenfold too, and isn't in the spread.", "200 °C": {"log10_of_the_rate_per_s": {"ωB97M-V": 9.7, "PBE0-D3(BJ)": 10.1, "r²SCAN-D4": 9.5, "ωB97M(2)": 8.9, "CCSD(T)": 9.3}, "spread_across_methods_in_powers_of_ten": 1.2, "in_ωB97M-V": {"set_by": "the products' parting", "ΔH_kJ_per_mol": 80, "log10_of_the_prefactor_of_exp(−ΔH/RT)_per_s": 18.5}}, "300 °C": {"log10_of_the_rate_per_s": {"ωB97M-V": 11.2, "PBE0-D3(BJ)": 11.6, "r²SCAN-D4": 11.1, "ωB97M(2)": 10.6, "CCSD(T)": 10.9}, "spread_across_methods_in_powers_of_ten": 1.0, "in_ωB97M-V": {"set_by": "the products' parting", "ΔH_kJ_per_mol": 79, "log10_of_the_prefactor_of_exp(−ΔH/RT)_per_s": 18.4}}, "400 °C": {"log10_of_the_rate_per_s": {"ωB97M-V": 12.3, "PBE0-D3(BJ)": 12.6, "r²SCAN-D4": 12.2, "ωB97M(2)": 11.8, "CCSD(T)": 12.0}, "spread_across_methods_in_powers_of_ten": 0.8, "in_ωB97M-V": {"set_by": "the products' parting", "ΔH_kJ_per_mol": 77, "log10_of_the_prefactor_of_exp(−ΔH/RT)_per_s": 18.3}}}, "species": [{"species": "MoCl5(thf)", "name": "pentachloro(tetrahydrofuran)molybdenum", "formula": "C4H8Cl5MoO", "spin": "doublet", "⟨S²⟩_in_ωB97M-V": 0.755, "starts_relaxed": {"by the learned potential": 40, "by DFT, until clearly higher": 1}, "in_PBE0-D3(BJ)": {"bonds_to_the_centre": [{"ligand": "Cl", "count": 1, "distances_Å": {"Mo–Cl": 2.244}, "bond_order": 1.03, "relaxed_force_constant_N_per_m": 235, "ligand's_intrinsic_charge_e": -0.23}, {"ligand": "Cl", "count": 2, "distances_Å": {"Mo–Cl": 2.308}, "bond_order": 0.84, "relaxed_force_constant_N_per_m": 147, "ligand's_intrinsic_charge_e": -0.34}, {"ligand": "Cl", "count": 2, "distances_Å": {"Mo–Cl": 2.294}, "bond_order": 0.88, "relaxed_force_constant_N_per_m": 134, "ligand's_intrinsic_charge_e": -0.3}, {"ligand": "thf", "count": 1, "distances_Å": {"Mo–O": 2.163}, "bond_order": 0.34, "relaxed_force_constant_N_per_m": 78, "ligand's_intrinsic_charge_e": 0.22}], "angles_degrees": {"Cl–Mo–Cl": [89, 90, 93, 96, 169, 175], "Cl–Mo–O": [84, 87, 180]}, "centre's_charge_e": {"intrinsic": 1.27, "Bader": 2.22}, "centre's_intrinsic_spin_population": 0.88, "dipole_moment_D": 6.65, "highest_filled_level_eV": -7.2, "orbital_gap_eV": 2.45, "zero_point_energy_kJ_per_mol": 331.5, "entropy_at_298_K_J_per_mol_K": 527, "strongest_harmonic_infrared_bands_[cm⁻¹,km/mol]": [[380, 399], [407, 123], [898, 165], [1061, 63], [3078, 23]], "atoms_Å": "Mo 0.000 0.000 0.000; Cl 1.047 -1.973 0.213; Cl -1.297 -0.361 1.875; Cl 1.196 0.553 -1.895; Cl -1.718 -0.798 -1.295; Cl 1.510 1.189 1.252; C -1.795 4.054 0.277; C -2.280 3.649 -1.109; C -1.324 2.537 -1.472; O -1.009 1.902 -0.206; C -1.465 2.719 0.902; H -2.541 4.596 0.855; H -0.898 4.672 0.204; H -3.303 3.271 -1.062; H -2.246 4.461 -1.834; H -0.386 2.904 -1.892; H -1.737 1.772 -2.126; H -0.665 2.743 1.640; H -2.337 2.225 1.333"}}, {"species": "MoCl5", "name": "molybdenum pentachloride", "formula": "Cl5Mo", "spin": "doublet", "⟨S²⟩_in_ωB97M-V": 0.757, "starts_relaxed": {"by the learned potential": 16, "by DFT, until clearly higher": 6}, "in_PBE0-D3(BJ)": {"bonds_to_the_centre": [{"ligand": "Cl", "count": 2, "distances_Å": {"Mo–Cl": 2.229}, "bond_order": 1.02, "relaxed_force_constant_N_per_m": 234, "ligand's_intrinsic_charge_e": -0.21}, {"ligand": "Cl", "count": 2, "distances_Å": {"Mo–Cl": 2.291}, "bond_order": 0.89, "relaxed_force_constant_N_per_m": 210, "ligand's_intrinsic_charge_e": -0.31}, {"ligand": "Cl", "count": 1, "distances_Å": {"Mo–Cl": 2.205}, "bond_order": 1.07, "relaxed_force_constant_N_per_m": 226, "ligand's_intrinsic_charge_e": -0.17}], "angles_degrees": {"Cl–Mo–Cl": [89, 93, 119, 121, 174]}, "centre's_charge_e": {"intrinsic": 1.2, "Bader": 2.09}, "centre's_intrinsic_spin_population": 0.89, "dipole_moment_D": 0.82, "highest_filled_level_eV": -7.73, "orbital_gap_eV": 2.44, "zero_point_energy_kJ_per_mol": 17.7, "entropy_at_298_K_J_per_mol_K": 401, "strongest_harmonic_infrared_bands_[cm⁻¹,km/mol]": [[151, 13], [180, 4], [396, 198], [429, 148], [452, 115]], "atoms_Å": "Mo 0.000 0.000 0.000; Cl -1.721 0.029 -1.417; Cl -1.262 -1.284 1.418; Cl 0.102 1.559 1.590; Cl 1.571 -1.539 -0.168; Cl 1.106 1.438 -1.401"}}, {"species": "THF", "name": "tetrahydrofuran", "formula": "C4H8O", "smiles": "C1CCOC1", "spin": "singlet"}], "run_times": ["search over shapes, conformers and spins, with the learned potential OrbMol-v2, 3 runs (6 to 19 atoms): 16 to 126 s each on 4 vCPUs (AMD EPYC).", "PBE0-D3(BJ) relaxations and vibrations, in the DFT code (19 atoms): 2,679 s on 8 vCPUs (AMD EPYC).", "single points in four functionals, with PBE0's charges and bond orders, in the DFT code (19 atoms): 718 s on 8 vCPUs (AMD EPYC).", "PBE0-D3(BJ) relaxations and vibrations, in the DFT code, 2 runs (6 to 13 atoms): 22 to 1,957 s each on 4 vCPUs (AMD EPYC).", "single points in four functionals, with PBE0's charges and bond orders, in the DFT code, 2 runs (6 to 13 atoms): 46 to 144 s each on 4 vCPUs (AMD EPYC).", "PBE0 single points without and with spin–orbit coupling, in the DFT code (19 atoms): 313 s on 8 vCPUs (AMD EPYC).", "CCSD(T) in a triple-zeta basis, and MP2 in a quadruple-zeta one, in the DFT code (19 atoms): 322 s on one H200.", "PBE0 single points without and with spin–orbit coupling, in the DFT code, 2 runs (6 to 13 atoms): 5 to 94 s each on 4 vCPUs (AMD EPYC).", "CCSD(T) in a triple-zeta basis, and MP2 in a quadruple-zeta one, in the DFT code, 2 runs (6 to 13 atoms): 18 to 484 s each on 16 vCPUs (AMD EPYC).", "PBE0-D3(BJ) single points of the two unrelaxed fragments, in the DFT code (6 atoms): 27 s on 8 vCPUs (AMD EPYC)."]}